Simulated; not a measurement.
{"material": "amorphous SiO₂/largely crystalline HfO₂ with an oxide layer of 50% P and 50% Tc", "family": "dipole layers between amorphous silica and largely crystalline hafnia", "design": {"dopant": "P", "codopant": "Tc", "share": 50}, "added_cations_1e14_per_cm2": {"P": 3.63, "Tc": 3.63}, "method": "Learned potentials made this structure. NEP89 quenched the two films, and PET-MAD relaxed them, and then, with every mass set to 25 u, melted the middle of the stack at 5000 K, held it at 3200 K for 4.5 ps, cooled it to 1400 K in 9 ps and then to 100 K, and relaxed it. r²SCAN at 500 eV (PAW, Γ point, dipole correction) then relaxed it for up to 12 steps, towards 0.12 eV/Å. Atoms tagged 0 stayed where the potentials put them, and those tagged 2 moved as one body. The undoped stacks' and crystalline oxides' values were calculated beforehand in the DFT code, with the same PAW files. A threshold shift is the vacuum step of a blank, which is the same stack with a layer of HfO₂, less this stack's. In trials with P alone, no chain of bonds joined the silica to the hafnia in 3 of 16 cells. The shift of such a cell is that of two separate faces with the oxide between them, and not of a bonded gate stack. In trials with Tc alone, no chain of bonds joined the silica to the hafnia in 8 of 11 cells. The shift of such a cell is that of two separate faces with the oxide between them, and not of a bonded gate stack.", "check_against_measurements": "This method missed its check: for six elements, differences between mean shifts were 0.32 V off, where 0.25 was allowed and predicting no change gives 0.44. That supports a large change's direction, and not its size. The other quantities are unchecked. No measured shift was compared for P. No measured shift was compared for Tc.", "limits": "There is no silicon channel, gate metal or fixed charge, and the layer was put at the interface by hand. The potentials have no explicit long-range electrostatics. PET-MAD's energies favour large dipoles more than r²SCAN's do, so it probably exaggerates differences between layers. The slab's free faces can set its gap. The melt's height is fixed by an assumed volume for each oxide, which the added thickness mostly repeats.", "note": "This is one small glass. Its step scatters from glass to glass by 0.6 to 1.2 V, depending on the layer, so only the mean of many is a prediction. A state's shares are as the DFT code divides it among the atoms, and another division would give other shares.", "zero_of_the_shifts": "The blank only adds HfO₂ to HfO₂, which should shift nothing, yet its vacuum step lies 0.26 ± 0.05 V from that of the stack with no layer, for an unknown cause. So the zero of these shifts is unsure by about that much, and those from the blank were mostly more negative than the measured ones.", "left_out_of_the_mean_because": "the gap was under 0.2 eV", "r2SCAN": {"vacuum_step_hafnia_less_silica_eV": -0.135, "slab_gap_eV": 0.014, "highest_filled_state_shares": {"O": 0.92, "Si": 0.0, "Hf": 0.04, "Tc": 0.04, "P": 0.0}, "lowest_empty_state_shares": {"O": 0.47, "Si": 0.02, "Hf": 0.01, "Tc": 0.49, "P": 0.01}, "threshold_shift_V": -1.487, "largest_force_left_eV_per_angstrom": 0.264, "dopants": {"P": {"effective_coordination_number": 3.95, "oxygen_bond_angstrom": 1.534, "share_of_its_oxygens_on_Si": 0.0, "share_of_its_oxygens_on_Hf": 0.69}, "Tc": {"effective_coordination_number": 3.91, "oxygen_bond_angstrom": 1.745, "share_of_its_oxygens_on_Si": 0.11, "share_of_its_oxygens_on_Hf": 0.33}}, "Si_O_Si_bridges": 47, "oxygens_on_one_Si": 2, "O_O_bonds": 0}, "structure_from_the_learned_potentials": {"cell_angstrom": [10.5, 10.5, 31.0], "elements": "O Si O Si O O O Si Si Si Si O O O O O O O Si O O O O O O O O Si Si O O O Si Si Si Si O O O O O Si O Si Si O O Si O O O Si Si Si O O Si O O O O O O O O O O Si Si O O Si O O O O Hf O Hf O Hf O O O O O O O Hf O O O O Hf O Hf Hf Hf Hf Hf O O O O O O O O Hf Hf O O O O O O O O Hf Hf O O Hf O Hf O O Hf O Hf O Hf O O Hf O Hf O Hf Hf O Hf O O O Tc O O P O O O O P O O P O P O Tc O O O O Tc Tc O O O O O O O O O", "tags": "11100011011101111000110011011101001011001111000111100000000100000100000112211211111112122112122122112222121111211122211212222222211211212212112211111111111111111111111111111111", "positions_angstrom": [[8.445, 5.562, 11.813], [3.376, 2.096, 11.835], [6.455, 2.403, 9.794], [8.991, 2.382, 6.186], [5.299, 9.043, 7.086], [9.316, 6.219, 5.101], [2.567, 0.909, 12.582], [9.082, 1.684, 11.11], [4.609, 7.704, 7.669], [2.171, 4.825, 11.232], [6.351, 2.463, 11.43], [1.698, 10.239, 9.868], [9.418, 9.768, 7.448], [0.691, 4.322, 20.044], [7.129, 5.322, 9.584], [3.09, 6.186, 11.256], [4.386, 5.155, 9.331], [3.86, 3.095, 7.974], [1.38, 1.75, 6.546], [6.755, 5.609, 5.093], [2.838, 3.614, 12.127], [4.504, 7.693, 9.307], [10.026, 8.776, 5.1], [5.055, 3.831, 5.834], [6.374, 4.018, 11.84], [8.734, 1.146, 9.632], [8.08, 2.36, 7.54], [4.433, 6.43, 10.346], [9.738, 4.859, 11.056], [1.122, 9.121, 12.074], [10.437, 7.407, 7.298], [8.523, 4.896, 20.017], [5.292, 5.45, 5.767], [2.692, 6.386, 6.118], [2.627, 0.844, 9.196], [8.342, 5.941, 8.726], [5.73, 6.471, 11.347], [9.688, 5.477, 9.542], [0.071, 2.704, 6.459], [8.96, 0.892, 5.482], [2.006, 4.334, 9.67], [2.126, 9.924, 13.052], [0.669, 5.188, 11.739], [0.447, 9.802, 10.768], [9.948, 10.167, 5.95], [8.339, 5.241, 7.286], [8.464, 3.611, 5.268], [7.446, 1.584, 8.788], [9.606, 3.222, 11.083], [3.358, 8.916, 13.454], [4.979, 1.892, 12.063], [4.161, 2.634, 6.452], [5.199, 0.071, 7.601], [8.218, 5.172, 5.666], [0.951, 0.298, 5.947], [2.693, 2.35, 5.78], [10.4, 7.28, 5.667], [2.547, 5.174, 7.211], [3.906, 0.121, 8.579], [10.125, 8.787, 9.799], [8.208, 7.57, 8.567], [5.4, 6.366, 7.134], [3.919, 6.022, 5.083], [6.625, 0.3, 8.308], [1.715, 1.569, 8.109], [3.115, 1.909, 10.27], [4.995, 1.237, 6.474], [9.597, 8.398, 8.298], [3.162, 4.442, 8.538], [3.12, 7.67, 7.012], [1.366, 6.71, 5.266], [6.931, 5.382, 11.197], [4.072, 0.242, 19.022], [1.892, 9.744, 25.912], [1.892, 6.246, 25.917], [0.264, 6.042, 22.226], [1.802, 4.713, 21.696], [1.89, 2.744, 25.913], [7.497, 0.887, 21.71], [2.628, 6.511, 21.652], [4.308, 0.596, 21.278], [5.654, 6.422, 22.313], [2.439, 1.32, 21.419], [8.317, 6.117, 22.152], [3.35, 9.413, 21.36], [4.297, 4.497, 23.903], [5.219, 7.353, 20.013], [9.546, 4.502, 23.902], [3.042, 7.995, 25.488], [5.882, 10.075, 22.26], [0.298, 9.505, 22.231], [9.55, 7.994, 23.903], [6.851, 8.954, 18.252], [3.039, 0.995, 25.485], [6.817, 0.997, 24.1], [9.267, 4.273, 21.824], [0.456, 9.744, 24.383], [5.707, 6.246, 24.387], [4.119, 7.645, 21.742], [9.661, 7.74, 21.729], [9.543, 1.001, 23.9], [1.572, 4.497, 24.098], [9.583, 9.748, 25.851], [9.581, 2.749, 25.853], [5.99, 0.69, 16.793], [9.584, 6.246, 25.859], [5.442, 2.473, 22.158], [4.368, 3.178, 17.328], [8.213, 4.543, 18.138], [8.612, 9.201, 19.177], [6.821, 4.498, 24.097], [1.685, 9.958, 19.153], [10.167, 8.167, 19.857], [7.042, 3.025, 18.078], [4.293, 0.996, 23.903], [7.144, 6.246, 25.916], [4.334, 9.747, 25.861], [2.741, 10.249, 16.939], [5.566, 1.835, 18.429], [8.288, 0.997, 25.485], [6.354, 0.953, 20.094], [4.334, 6.244, 25.856], [8.293, 7.995, 25.487], [1.576, 7.996, 24.097], [3.039, 4.494, 25.487], [7.14, 2.748, 25.914], [6.824, 7.995, 24.099], [5.703, 2.747, 24.387], [7.142, 9.745, 25.913], [0.927, 0.325, 20.81], [5.006, 8.868, 16.155], [5.704, 9.745, 24.388], [8.106, 2.713, 21.945], [8.693, 0.432, 17.439], [0.454, 2.747, 24.384], [8.974, 0.129, 20.584], [8.291, 4.497, 25.486], [1.568, 0.996, 24.096], [5.501, 7.578, 18.046], [0.456, 6.247, 24.387], [0.465, 3.188, 22.308], [6.901, 6.266, 20.701], [4.298, 8.002, 23.906], [4.33, 2.746, 25.855], [3.646, 4.102, 21.581], [8.761, 7.202, 15.968], [7.831, 8.157, 20.744], [2.171, 4.902, 16.381], [3.006, 9.792, 18.411], [7.689, 1.682, 11.986], [9.548, 0.27, 14.855], [2.528, 7.648, 15.795], [4.584, 5.903, 16.992], [4.91, 3.473, 21.087], [1.971, 3.046, 18.254], [9.321, 8.3, 17.189], [5.547, 10.246, 15.671], [3.059, 5.266, 19.041], [0.65, 3.174, 18.95], [5.957, 4.387, 20.543], [3.406, 4.673, 17.495], [9.044, 5.538, 16.438], [9.506, 7.564, 14.512], [6.973, 6.174, 18.46], [4.401, 2.532, 19.972], [8.258, 0.717, 15.801], [3.011, 9.144, 15.34], [10.177, 0.562, 11.503], [7.083, 7.362, 15.802], [6.937, 10.098, 14.933], [10.003, 3.585, 18.007], [3.527, 8.373, 18.382], [4.422, 0.284, 14.847], [0.222, 1.886, 19.668], [1.556, 10.068, 14.602], [8.024, 2.348, 15.522]]}, "structure_after_r2SCAN": {"cell_angstrom": [10.5, 10.5, 31.0], "elements": "O Si O Si O O O Si Si Si Si O O O O O O O Si O O O O O O O O Si Si O O O Si Si Si Si O O O O O Si O Si Si O O Si O O O Si Si Si O O Si O O O O O O O O O O Si Si O O Si O O O O Hf O Hf O Hf O O O O O O O Hf O O O O Hf O Hf Hf Hf Hf Hf O O O O O O O O Hf Hf O O O O O O O O Hf Hf O O Hf O Hf O O Hf O Hf O Hf O O Hf O Hf O Hf Hf O Hf O O O Tc O O P O O O O P O O P O P O Tc O O O O Tc Tc O O O O O O O O O", "tags": "11100011011101111000110011011101001011001111000111100000000100000100000112211211111112122112122122112222121111211122211212222222211211212212112211111111111111111111111111111111", "positions_angstrom": [[8.447, 5.553, 11.807], [3.378, 2.104, 11.852], [6.461, 2.401, 9.79], [8.991, 2.382, 6.186], [5.299, 9.043, 7.086], [9.316, 6.219, 5.101], [2.584, 0.95, 12.661], [9.087, 1.677, 11.107], [4.609, 7.704, 7.669], [2.171, 4.83, 11.23], [6.357, 2.46, 11.424], [1.711, 10.216, 9.873], [9.418, 9.768, 7.448], [-0.07, 4.363, 20.675], [7.128, 5.325, 9.582], [3.084, 6.197, 11.243], [4.388, 5.154, 9.33], [3.86, 3.095, 7.974], [1.38, 1.75, 6.546], [6.755, 5.609, 5.093], [2.851, 3.631, 12.126], [4.507, 7.693, 9.305], [10.026, 8.776, 5.1], [5.055, 3.831, 5.834], [6.373, 4.016, 11.828], [8.738, 1.139, 9.63], [8.08, 2.36, 7.54], [4.433, 6.429, 10.342], [9.738, 4.851, 11.052], [1.175, 9.17, 12.138], [10.437, 7.407, 7.298], [7.855, 4.745, 20.695], [5.292, 5.45, 5.767], [2.692, 6.386, 6.118], [2.622, 0.836, 9.201], [8.342, 5.941, 8.726], [5.728, 6.466, 11.343], [9.687, 5.478, 9.541], [0.071, 2.704, 6.459], [8.96, 0.892, 5.482], [2.011, 4.328, 9.672], [2.099, 9.997, 13.186], [0.668, 5.183, 11.734], [0.475, 9.793, 10.797], [9.948, 10.167, 5.95], [8.339, 5.241, 7.286], [8.464, 3.611, 5.268], [7.452, 1.58, 8.787], [9.609, 3.217, 11.068], [3.29, 9.04, 13.79], [4.981, 1.892, 12.055], [4.161, 2.634, 6.452], [5.199, 0.071, 7.601], [8.218, 5.172, 5.666], [0.951, 0.298, 5.947], [2.693, 2.35, 5.78], [10.4, 7.28, 5.667], [2.547, 5.174, 7.211], [3.906, 0.121, 8.579], [10.146, 8.778, 9.81], [8.208, 7.57, 8.567], [5.4, 6.366, 7.134], [3.919, 6.022, 5.083], [6.625, 0.3, 8.308], [1.715, 1.569, 8.109], [3.091, 1.89, 10.295], [4.995, 1.237, 6.474], [9.597, 8.398, 8.298], [3.162, 4.442, 8.538], [3.12, 7.67, 7.012], [1.366, 6.71, 5.266], [6.933, 5.38, 11.194], [3.607, 0.358, 19.432], [1.574, 9.891, 26.564], [1.575, 6.393, 26.569], [-0.045, 6.243, 22.777], [1.424, 4.866, 22.103], [1.572, 2.891, 26.565], [6.95, 1.088, 22.378], [2.451, 6.503, 22.488], [3.781, 0.582, 21.774], [5.372, 6.572, 22.983], [1.902, 1.129, 21.941], [7.994, 6.192, 22.734], [2.956, 9.351, 21.631], [3.979, 4.644, 24.555], [4.82, 7.427, 20.645], [9.228, 4.649, 24.554], [2.725, 8.142, 26.14], [5.376, 10.159, 22.875], [-0.065, 9.606, 22.93], [9.232, 8.141, 24.556], [6.333, 9.109, 18.906], [2.721, 1.142, 26.138], [6.5, 1.144, 24.752], [8.921, 4.352, 22.452], [0.139, 9.891, 25.035], [5.39, 6.393, 25.04], [3.821, 7.772, 22.434], [9.279, 7.886, 22.409], [9.225, 1.148, 24.552], [1.254, 4.644, 24.75], [9.265, 9.895, 26.503], [9.263, 2.896, 26.505], [5.644, 0.846, 17.358], [9.267, 6.393, 26.511], [5.129, 2.553, 22.774], [3.664, 3.219, 18.042], [7.695, 4.598, 18.775], [8.061, 9.365, 19.873], [6.504, 4.644, 24.749], [1.213, 10.12, 19.413], [9.866, 8.673, 20.602], [6.379, 3.241, 18.54], [3.975, 1.143, 24.555], [6.826, 6.393, 26.568], [4.016, 9.894, 26.513], [2.406, 10.343, 17.257], [5.06, 1.928, 19.04], [7.97, 1.144, 26.137], [5.911, 1.074, 20.65], [4.016, 6.391, 26.508], [7.975, 8.142, 26.139], [1.259, 8.142, 24.749], [2.721, 4.641, 26.139], [6.823, 2.895, 26.566], [6.506, 8.142, 24.751], [5.386, 2.894, 25.039], [6.825, 9.892, 26.566], [0.36, 0.139, 21.259], [4.672, 9.006, 16.639], [5.387, 9.892, 25.04], [7.766, 2.815, 22.704], [8.256, 0.608, 18.315], [0.136, 2.894, 25.036], [8.404, 0.192, 21.373], [7.973, 4.644, 26.138], [1.25, 1.142, 24.748], [5.072, 7.652, 18.702], [0.138, 6.394, 25.039], [0.184, 3.39, 22.941], [6.493, 6.272, 21.339], [3.981, 8.149, 24.558], [4.013, 2.893, 26.507], [3.062, 3.822, 22.489], [8.262, 7.279, 16.714], [7.486, 8.12, 21.292], [1.538, 5.058, 17.355], [2.564, 9.906, 18.785], [7.693, 1.682, 11.976], [9.408, 0.228, 15.892], [2.333, 7.869, 16.112], [3.962, 5.874, 18.056], [4.364, 3.496, 21.803], [1.364, 3.057, 19.036], [8.775, 8.404, 17.939], [5.302, 10.362, 16.241], [2.379, 5.163, 20.092], [-0.004, 3.152, 19.65], [5.211, 4.575, 21.225], [2.734, 4.672, 18.452], [8.684, 5.641, 17.169], [8.993, 7.658, 15.258], [6.587, 6.287, 19.089], [3.898, 2.565, 20.65], [8.015, 0.766, 16.622], [2.797, 9.368, 15.634], [10.187, 0.559, 11.504], [6.573, 7.323, 16.543], [6.758, 10.151, 15.651], [9.388, 3.45, 18.63], [3.101, 8.493, 18.793], [4.27, 0.414, 15.282], [-0.368, 1.866, 20.393], [1.421, 10.231, 14.695], [7.856, 2.372, 16.208]]}, "run_times": ["melt and quench of 2 cells with the learned potential PET-MAD, 64 runs (176 atoms): 3,109 to 8,227 s each on 4 vCPUs (AMD EPYC, Intel Xeon).", "r²SCAN relaxation, 126 runs (176 atoms): 161 to 2,006 s each on 16 vCPUs (AMD EPYC, Intel Xeon).", "HSE06 single point, 3 runs (176 atoms): 823 to 1,023 s each on 16 vCPUs (AMD EPYC)."]}